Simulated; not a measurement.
{"property": "binding energies and charge levels of a defect pair", "host": "wurtzite AlN", "formula": "AlN", "space_group": "P6_3mc", "defect": "Ca on a site of Al next to Zr on a site of Al", "symbol": "Ca_Al–Zr_Al", "method": "The defects' values and the gaps are calculated by DFT, and not measured. The main ones are the hybrid HSE06's, with PBE0's and r²SCAN's beside them where those were obtained. The program is the DFT code, a plane-wave PAW code, at 420 eV, with one mean-value k-point in each supercell. In every functional the cell is held at r²SCAN's lattice, and the host's sites and the distances between them are r²SCAN's. At each charge r²SCAN relaxed many starts in the small cell (sites, bonds made or broken, spins and random moves), and the best of those in the main cell. HSE06 then relaxed the best few at the charges that might be stable, with further starts where a carrier might settle on one atom. PBE0, whose gap is wider, relaxed HSE06's lowest states again. Charged cells have Kumagai and Oba's correction (Phys. Rev. B 89, 195205), by our own code, with the static permittivity. Band edges are the perfect crystal's in the same functional, a hybrid's from a coarse mesh plus r²SCAN's change to a fine one, and they aren't shifted to the measured gap. As a check of the size, r²SCAN's lowest structures were relaxed again in the large cell. There is no spin–orbit coupling, dispersion term or vibrational energy. Each run's spin is collinear and fixed. Open shells with no net spin were tried only on dangling bonds in a covalent crystal, or where some moments had turned over by themselves. Holes on separate anions were mostly tried only with parallel spins, so their net spin is undecided.", "known_error": "Against 60 measured levels of pairs, most of them in Si and none a deep one in an oxide, this method's HSE06 missed by 0.09 eV on average and by at most 0.42, so close levels or spins may be in the wrong order, and 14 of the 60 came out metastable or at or beyond a band's edge. Against 18 measured binding energies HSE06 missed by 0.21 eV on average and by at most 0.74, nearly always binding too strongly. Other functionals' values weren't checked against measurements. Levels in wide-gap oxides and nitrides are probably less sure, since they move with the share of exact exchange. The large cell moved about 95% of r²SCAN's levels and bindings by 0.09 eV or less, though it tends to move a layered host's further. Searching 61 defects again, with three times the random moves, found a lower state in HSE06 for 5 of them, by 0.2 to 0.5 eV, and at 7 of 183 stable charges.", "definitions": "The two parts are nearest neighbours of their kinds of site, and an interstitial lies beside its partner or on an atom beside it. A binding energy is the separate parts' energy less the pair's, so it's positive where they attract. At a fixed charge the parts share it in the cheapest way that their counted states allow, which may leave a hole (h⁺) or an electron (e⁻) to the crystal. At a given Fermi level each has its own stable charge, and electrons come and go at that level. A neutral defect is the lowest of its neutral state and its charged ones with their carriers given to the crystal, at the band's edge or self-trapped. Each charge has the lowest sites, shape and spin that were found for it, so a level may join states on unlike sites. Levels are thermodynamic. Stable charges, structures and unlabelled values are HSE06's. A level at or just beyond an edge is of a localised state, and may lie inside the real gap, above all where HSE06's is too narrow. Another functional's values are for the same charges, from its own valence band, and may lie outside its own gap. They're left out where no such state was obtained in it, or its lowest isn't counted. A state isn't counted if a carrier has over 30% of its weight spread on the far half of the atoms, so shallow, hydrogen-like levels are missing, and such a donor or acceptor shows as charged across the gap. Nor is one in which the host breaks down at an extreme charge, by joining its anions with more holes than the parts bring or by further atoms leaving their sites, though most that have a milder charge's shape do count, as do most pairs with v_O at +2. Such states weren't searched in full. A state's energy is its cell's less the perfect cell's, with its electrons exchanged at the valence band's top and no reservoir for its atoms. Its nearest atoms are in Å from its middle. An atom's moment is the spin in its share of the cell, which can be a neighbour's dangling bond's. A small v is a vacancy.", "notes_with_values_in_HSE06_unless_they_name_another_method": [], "band_gap_eV": {"HSE06": 5.6, "PBE0": 6.32, "r2SCAN": 4.88}, "binding_energies": {"at_fixed_charge": [{"reaction": "Ca_Al(+1) + Zr_Al(+1) → Ca_Al–Zr_Al(+2)", "binding_eV": {"HSE06": -0.11, "PBE0": -0.11, "r2SCAN": -0.13, "r2SCAN_in_the_large_cell": -0.08}}, {"reaction": "Ca_Al(0) + Zr_Al(+1) → Ca_Al–Zr_Al(+1)", "binding_eV": {"HSE06": 0.22, "PBE0": 0.22, "r2SCAN": 0.23, "r2SCAN_in_the_large_cell": 0.27}}, {"reaction": "Ca_Al(-1) + Zr_Al(+1) → Ca_Al–Zr_Al(0)", "binding_eV": {"HSE06": 0.61, "PBE0": 0.61, "r2SCAN": 0.61, "r2SCAN_in_the_large_cell": 0.61}}, {"reaction": "Ca_Al(-1) + Zr_Al(0) → Ca_Al–Zr_Al(-1)", "binding_eV": {"HSE06": 0.11, "PBE0": 0.11, "r2SCAN": 0.15, "r2SCAN_in_the_large_cell": 0.18}}], "by_fermi_level_in_HSE06": [{"fermi_level": "the valence band's top", "reaction": "Ca_Al(+1) + Zr_Al(+1) → Ca_Al–Zr_Al(+2)", "binding_eV": {"HSE06": -0.11}}, {"fermi_level": "mid-gap", "reaction": "Ca_Al(-1) + Zr_Al(+1) → Ca_Al–Zr_Al(0)", "binding_eV": {"HSE06": 0.61}}, {"fermi_level": "the conduction band's bottom", "reaction": "Ca_Al(-1) + Zr_Al(-1) → Ca_Al–Zr_Al(-1) + e⁻", "binding_eV": {"HSE06": -0.24}}], "between_neutral_defects_in_HSE06": {"binding_eV": {"HSE06": 4.18}, "with_their_carriers_in_the_crystal": []}, "further_apart_in_r2SCAN": {"charge": 0, "about": "Some pairings beyond nearest neighbours, on the nearest pair's kinds of site, each relaxed once at its spin, with no search. A negative energy means that it's bound more strongly.", "pairings": [{"sites_apart_Å": 4.37, "energy_above_the_nearest_pair_eV": {"r2SCAN": 0.2}}]}}, "stable_charges_in_HSE06": [2, 1, 0, -1], "charge_transition_levels": [{"transition": "(+2/+1)", "above_valence_band_eV": {"HSE06": 0.14, "PBE0": 0.51, "r2SCAN": -0.32, "r2SCAN_in_the_large_cell": -0.29}, "below_conduction_band_in_HSE06_eV": 5.46}, {"transition": "(+1/0)", "above_valence_band_eV": {"HSE06": 0.63, "PBE0": 1.01, "r2SCAN": 0.21, "r2SCAN_in_the_large_cell": 0.23}, "below_conduction_band_in_HSE06_eV": 4.96}, {"transition": "(0/-1)", "above_valence_band_eV": {"HSE06": 5.09, "PBE0": 5.48, "r2SCAN": 4.53, "r2SCAN_in_the_large_cell": 4.49}, "below_conduction_band_in_HSE06_eV": 0.51}], "levels_at_or_just_beyond_an_edge_in_HSE06": [{"transition": "(-1/-2)", "above_valence_band_eV": {"HSE06": 5.62, "PBE0": 6.0, "r2SCAN": 5.02, "r2SCAN_in_the_large_cell": 4.99}, "below_conduction_band_in_HSE06_eV": -0.02, "below_conduction_band_in_PBE0_eV": 0.32}], "parts_alone": {"Ca_Al": {"stable_charges_in_HSE06": [1, 0, -1], "charge_transition_levels": [{"transition": "(+1/0)", "above_valence_band_eV": {"HSE06": 0.46, "PBE0": 0.83, "r2SCAN": 0.04, "r2SCAN_in_the_large_cell": 0.06}, "below_conduction_band_in_HSE06_eV": 5.14}, {"transition": "(0/-1)", "above_valence_band_eV": {"HSE06": 1.03, "PBE0": 1.4, "r2SCAN": 0.59, "r2SCAN_in_the_large_cell": 0.57}, "below_conduction_band_in_HSE06_eV": 4.57}]}, "Zr_Al": {"stable_charges_in_HSE06": [1, 0, -1], "charge_transition_levels": [{"transition": "(+1/0)", "above_valence_band_eV": {"HSE06": 4.59, "PBE0": 4.97, "r2SCAN": 4.07, "r2SCAN_in_the_large_cell": 4.07}, "below_conduction_band_in_HSE06_eV": 1.01}, {"transition": "(0/-1)", "above_valence_band_eV": {"HSE06": 5.25, "PBE0": 5.64, "r2SCAN": 4.66, "r2SCAN_in_the_large_cell": 4.64}, "below_conduction_band_in_HSE06_eV": 0.35}]}}, "states": [{"method": "HSE06", "charge": 4, "stable_for_fermi_levels_eV": null, "net_spin_μB": 0, "structure": "One Zr lies on a 4-fold site of Al, with 5 N at 2.02 to 2.85 Å. One Ca lies on a 4-fold site of Al, with 4 N at 2.21 to 2.32 Å. Those two atoms are 3.28 Å apart.", "energy_eV": {"HSE06": -4922.186}, "of_which_Kumagai_Oba_correction_eV": 3.529}, {"method": "HSE06", "charge": 3, "stable_for_fermi_levels_eV": null, "net_spin_μB": 3, "structure": "One Ca lies on a 4-fold site of Al, with 4 N at 2.20 to 2.26 Å. One Zr lies on a 4-fold site of Al, with 5 N at 2.02 to 2.84 Å. Those two atoms are 3.29 Å apart. Its largest moments, in μB, are 0.74 on N, 0.73 on N, 0.70 on N and 0.16 on Ca.", "energy_eV": {"HSE06": -4924.684}, "of_which_Kumagai_Oba_correction_eV": 2.315}, {"method": "HSE06", "charge": 2, "stable_for_fermi_levels_eV": [0.0, 0.14], "net_spin_μB": 2, "structure": "One Ca lies on a 4-fold site of Al, with 5 N at 2.18 to 2.71 Å. One Zr lies on a 4-fold site of Al, with 4 N at 2.00 to 2.07 Å. Those two atoms are 3.29 Å apart. Its largest moments, in μB, are 0.75 on N, 0.75 on N and 0.11 on Ca.", "energy_eV": {"HSE06": -4925.272}, "of_which_Kumagai_Oba_correction_eV": 1.184, "nearest_atoms": ["Ca -0.85 0.49 -1.32", "Zr 0.85 -0.49 1.32", "N -0.84 0.49 0.93", "N 2.54 0.50 0.77", "N 0.84 -2.46 0.76", "N 0.84 -0.49 3.39", "N 1.02 -0.59 -1.64", "N -2.63 -0.70 -1.81", "N -0.72 2.64 -1.81"], "next_state_found": {"method": "HSE06", "higher_by_eV": {"HSE06": 0.12}, "net_spin_μB": 2, "structure": "One Ca lies on a 4-fold site of Al, with 4 N at 2.16 to 2.25 Å. One Zr lies on a 4-fold site of Al, with 5 N at 2.01 to 2.84 Å. Those two atoms are 3.29 Å apart. Its largest moments, in μB, are 0.74 on N, 0.71 on N and 0.10 on Ca."}}, {"method": "HSE06", "charge": 1, "stable_for_fermi_levels_eV": [0.14, 0.63], "net_spin_μB": 1, "structure": "One Ca lies on a 4-fold site of Al, with 5 N at 2.15 to 2.76 Å. One Zr lies on a 4-fold site of Al, with 4 N at 1.98 to 2.07 Å. Those two atoms are 3.27 Å apart. Its largest moments, in μB, are 0.74 on N.", "energy_eV": {"HSE06": -4925.134}, "of_which_Kumagai_Oba_correction_eV": 0.403, "nearest_atoms": ["Ca -0.86 0.46 -1.31", "Zr 0.86 -0.46 1.31", "N -0.83 0.51 0.95", "N 2.55 0.54 0.74", "N 0.84 -2.43 0.74", "N 0.85 -0.45 3.38", "N -0.71 2.55 -1.78", "N -2.66 -0.68 -1.84", "N 1.05 -0.57 -1.66"], "next_state_found": {"method": "HSE06", "higher_by_eV": {"HSE06": 0.05}, "net_spin_μB": 1, "structure": "One Ca lies on a 4-fold site of Al, with 4 N at 2.17 to 2.24 Å. One Zr lies on a 4-fold site of Al, with 5 N at 2.00 to 2.84 Å. Those two atoms are 3.29 Å apart. Its largest moments, in μB, are 0.71 on N."}}, {"method": "HSE06", "charge": 0, "stable_for_fermi_levels_eV": [0.63, 5.09], "net_spin_μB": 0, "structure": "One Ca lies on a 4-fold site of Al, with 4 N at 2.19 to 2.23 Å. One Zr lies on a 4-fold site of Al, with 5 N at 1.99 to 2.82 Å. Those two atoms are 3.24 Å apart.", "energy_eV": {"HSE06": -4924.5}, "of_which_Kumagai_Oba_correction_eV": 0, "nearest_atoms": ["Ca 0.00 -0.93 1.33", "Zr 0.00 0.93 -1.33", "N 0.00 1.19 0.65", "N -1.72 1.89 -1.84", "N 1.72 1.89 -1.84", "N 0.00 -1.08 -1.76", "N -1.80 -1.95 0.62", "N 1.80 -1.96 0.62", "N 0.00 -0.90 3.54"], "next_state_found": {"method": "HSE06", "higher_by_eV": {"HSE06": 0.08}, "net_spin_μB": 0, "structure": "One Ca lies on a 4-fold site of Al, with 5 N at 2.16 to 2.83 Å. One Zr lies on a 4-fold site of Al, with 4 N at 1.98 to 2.07 Å. Those two atoms are 3.22 Å apart."}}, {"method": "HSE06", "charge": -1, "stable_for_fermi_levels_eV": [5.09, 5.6], "net_spin_μB": 1, "structure": "One Zr lies on a 4-fold site of Al, with 5 N at 2.07 to 2.73 Å. One Ca lies on a 4-fold site of Al, with 4 N at 2.19 to 2.25 Å. Those two atoms are 3.23 Å apart. Its largest moments, in μB, are 0.53 on Zr.", "energy_eV": {"HSE06": -4919.407}, "of_which_Kumagai_Oba_correction_eV": -0.015, "nearest_atoms": ["Zr -0.80 0.47 -1.32", "Ca 0.80 -0.47 1.32", "N -2.49 -0.65 -1.73", "N -0.68 2.50 -1.73", "N -1.04 0.61 0.75", "N 1.03 -0.60 -1.70", "N 2.63 0.57 0.72", "N 0.84 -2.58 0.72", "N 0.83 -0.48 3.58"], "next_state_found": {"method": "HSE06", "higher_by_eV": {"HSE06": 0.11}, "net_spin_μB": 1, "structure": "One Ca lies on a 4-fold site of Al, with 4 N at 2.18 to 2.23 Å. One Zr lies on a 4-fold site of Al, with 5 N at 2.00 to 2.83 Å. Those two atoms are 3.14 Å apart. Its largest moments, in μB, are 0.58 on Zr."}}, {"method": "HSE06", "charge": -2, "stable_for_fermi_levels_eV": null, "net_spin_μB": 2, "structure": "One Ca lies on a 4-fold site of Al, with 4 N at 2.20 to 2.29 Å. One Zr lies 0.34 Å from a 4-fold site of Al, with 5 N at 2.11 to 2.76 Å. Those two atoms are 2.87 Å apart. Its largest moments, in μB, are 1.02 on Zr and 0.19 on Ca.", "energy_eV": {"HSE06": -4913.79}, "of_which_Kumagai_Oba_correction_eV": 0.361}, {"method": "HSE06", "charge": -3, "stable_for_fermi_levels_eV": null, "net_spin_μB": 3, "structure": "One Zr lies 0.36 Å from a 4-fold site of Al, with 5 N at 2.17 to 2.69 Å and 2 Al at 2.77 to 2.79 Å. One Ca lies on a 4-fold site of Al, with 5 N at 2.18 to 2.91 Å. Those two atoms are 3.13 Å apart. Its largest moments, in μB, are 1.18 on Zr, 0.14 on N and 0.14 on N.", "energy_eV": {"HSE06": -4907.327}, "of_which_Kumagai_Oba_correction_eV": 1.133}], "search": {"charges_tried": [-4, -3, -2, -1, 0, 1, 2, 3, 4], "r2SCAN_relaxations_in_the_small_cell": 508, "r2SCAN_relaxations_in_the_main_cell": 69, "HSE06_relaxations": 31}, "host_crystal": {"lattice": "relaxed in r²SCAN", "primitive_cell_Å": ["3.1066 0.0000 0.0000", "-1.5533 2.6904 0.0000", "0.0000 0.0000 4.9785"], "atoms_Å": ["Al 0.0000 1.7936 0.0010", "Al 1.5533 0.8968 2.4902", "N 0.0000 1.7936 1.9008", "N 1.5533 0.8968 4.3900"], "static_permittivity_in_r2SCAN_xx_yy_zz": [7.7, 7.7, 9.1], "supercells": {"small": {"atoms": 72, "nearest_image_Å": 9.6}, "main": {"atoms": 160, "nearest_image_Å": 12.4, "matrix": [[-4, 0, 0], [1, -2, 2], [2, 5, 0]], "k_point": [0.188, 0.145, 0.25]}, "large": {"atoms": 320, "nearest_image_Å": 15.9}}}, "run_times": ["search of many r²SCAN relaxations, four at a time, in the small cell, 13 runs (72 atoms): 432 to 1,408 s each on 16 vCPUs (AMD EPYC).", "r²SCAN relaxation, in the main cell, 73 runs: 26 to 236 s each on 8 vCPUs (AMD EPYC, Intel Xeon).", "HSE06 band edges, in the primitive cell (4 atoms): 8 s on 32 vCPUs (AMD EPYC).", "r²SCAN band edges, in the primitive cell, 2 runs (4 atoms): 6 to 10 s each on 32 vCPUs (AMD EPYC).", "HSE06 relaxation, in the main cell, 32 runs: 5 to 14 s each on one H100.", "r²SCAN relaxation, in the large cell: 29 s on 32 vCPUs (AMD EPYC).", "r²SCAN relaxation, in the large cell, 5 runs: 5 to 7 s each on one H100.", "PBE0 relaxation, in the main cell, 6 runs: 4 to 8 s each on one H100.", "PBE0 band edges, in the primitive cell (4 atoms): 9 s on 32 vCPUs (AMD EPYC)."]}